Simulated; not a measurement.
{"property": "capture of carriers at a defect's level", "host": "rutile SnO₂", "formula": "SnO2", "space_group": "P4_2/mnm", "defect": "Mg on a site of Sn", "symbol": "Mg_Sn", "level": "(+1/0)", "series": ["Capture at the levels of Mg_Sn in rutile SnO₂", "Capture at the (+1/0) level of Mg_Sn in rutile SnO₂, alone and with a neighbouring defect", "Capture at the (+1/0) level of defects on a site of Sn in rutile SnO₂", "Capture at the (+1/0) level of Mg on a cation's site, in several hosts"], "method": "Every value is calculated by DFT, and not measured, in our plane-wave PAW DFT code. Each is under its method's name: the screened hybrid HSE06; DD-r²SCAN, which is r²SCAN with a share of 1/ε∞ = 0.243 of unscreened exact exchange; the middle-range hybrid HISS; or plain r²SCAN, whose gap is too narrow. The cell has 120 sites, on r²SCAN's lattice, with one mean-value k-point and smooth cutoffs centred on 510 eV (HSE06 and HISS) and 540 eV (DD-r²SCAN and r²SCAN). Each charge's start came from a search of many sites, shapes and spins in r²SCAN and HSE06, on an earlier build. HSE06 relaxed those starts. To find two states that a downhill path joins, one charge's structure is then given the other charge and relaxed. Each method relaxed both states at those spins, and followed each along the line through the minima, with closed shells kept unpolarised. Lower electronic states were searched for at both minima's structures, and not at the other points. The points take a looser SCF tolerance than the default, which moved a test's energy by under 0.2 meV. Where the carrier leaves its orbital on the defect, the difference of the two curves is extended as a straight line. Levels have Kumagai and Oba's correction (Phys. Rev. B 89, 195205), and count from that method's own band edges. The ions beyond the cell are added, as a second vibration that a point charge displaces, to the relaxation energies, Huang–Rhys factors, light, barriers and cross-sections. Cross-sections follow Alkauskas, Yan and Van de Walle (Phys. Rev. B 90, 075202), on each method's anharmonic curves. All take HSE06's electron–phonon coupling with the bands within 26 meV of the edge, uncorrected for the cell's charge, and a point charge's Sommerfeld factor at HSE06's harmonic mean mass. That analysis is by our own code. There is no spin–orbit coupling, dispersion term, vibrational entropy or narrowing of the gap by vibrations.", "lab_check": {"result": "This kind missed most of the marks that were set before it was compared with measurements. Only its levels passed. The figures are HSE06's, mostly for Si, Ge and GaN, and no gate oxide or silicon nitride was checked.", "levels": "Passed in HSE06 and DD-r²SCAN, and missed in the other two. 55 of 57 were found, and missed by 0.13 eV on average (10% of the gap), and by up to 0.67. DD-r²SCAN's missed by 0.13, HISS's by 0.18 and r²SCAN's by 0.28. Differences within a host missed by 0.14 eV, which is 90% of their mean size, though those over 0.2 eV had the right sign in 93% of pairs. The only three in oxides (Ga₂O₃ and ZnO) were all about 0.4 eV too shallow (34 to 71% of their depth). HSE06's gaps of GaN and AlN are 8% too narrow, and the other hybrids' 5 to 16% too wide. Oxides' gaps may be further off.", "relaxation_energies": "Missed. 20 were too large by 0.17 eV on average (53% of the measured mean), as an offset and not a factor, and the other hybrids' were larger still. In GaN about 0.07 eV of that comes from how the measured ones are defined. Changes within a host were good to 28%, and those over 0.1 eV had the right sign in 96% of pairs. Ten phonon energies were 37% too low, largely as they leave out the ions beyond the cell.", "light": "Missed. All 16 energies were too low, by 0.45 eV on average (17%; DD-r²SCAN's missed by 12% and HISS's by 11%) and by up to 1.3 in ZnO, though changes over 0.2 eV within a host all had the right sign. Ten widths in GaN were within 11% on average, but their order was unreliable.", "cross_sections": "Missed badly. 30 of 44 got a value. The 16 that release under three times their relaxation energy were off by a median factor of 10, and by up to 10⁵. The other 14 were off by a median factor of about 6,000, and by up to 10¹⁰ or more, nearly all too low, as were all 7 at attractive centres.", "barriers": "Missed. The cross-sections' own had a value for only 11, which missed by 0.02 eV on average, or as much as their size. Of the 16 classical barriers on the curves, 8 were under 0.1 eV, and the rest were 0.12 to 2.3 eV. So a high barrier or a small cross-section here doesn't show that the real capture is slow."}, "known_error": "A random sample, of 69 levels of 25 defects, was repeated in HSE06 in a cell about twice as large, at one k-point. In gaps over 2 eV the levels moved by 0.3% of the gap on average, the relaxation energies by 1.5% of their mean and the barriers by 5% of theirs. In narrower gaps those were 1.3%, 7% and 27%, the last mostly in a few cases. Cross-sections typically moved under twofold, but at worst by over 10⁵ (in Ge). By the later, fuller set of those repeats, about one in nine distances between the minima, and one in seven Huang–Rhys factors, moved by 10% or more. Searching 26 crossings in all coordinates changed their barriers by about 20% of their mean, and lowered 5 by over 0.1 eV. In a small cell, VASP's HSE06 repeated 172 sums of the two relaxation energies to 0.3% of their mean in the wider gaps, and to 0.5% in the narrower. In one more it ended in another electronic state, and was 55% higher. A barrier that rests on an extended curve is rough. Searching 61 defects again, with three times the random moves, found a lower state at 7 of their 183 stable charges (4%).", "definitions": "Q is the mass-weighted distance along the straight line from the higher charge's minimum (x = 0) to the lower's (x = 1). A charge's relaxation energy is its energy at the other's structure above its own minimum. Its phonon energy is from the cell's curvature along Q about that minimum, and its Huang–Rhys factor counts the phonons in its relaxation. A barrier on the curves is the least classical energy at which the two states meet, with the carrier at its band's edge. Tunnelling or a crossing off the line can make a real activation energy far lower, and a repulsive centre's field adds to it. Marcus's is (released − λ)²/4λ, for the mean relaxation energy λ, where the two are within twofold. A capture is inverted if it releases more than the final charge's relaxation energy. Light's energies are vertical ones, between the level and that band's edge. They're given where they lie in the gap and both charges keep the carrier on the defect, and don't show that it glows. A width is at half height, for a Gaussian. It takes one vibration along the line for all those in the cell, and so is narrower than they would give wherever soft and stiff ones both take part. A cross-section is for direct capture by many phonons alone, into one final structure, and is the coefficient over √(3kT/m), with the density-of-states mass. It leaves out capture through excited or hydrogen-like states, other vibrations, Auger capture and light, so a real one can be far larger. The carrier is taken to be in its band, though many oxides trap holes by themselves. A host's atom between the sites, with an empty site beside it, has sometimes just swung aside by about 1 Å, with its bonds whole. A small v is a vacancy.", "notes_with_values_in_HSE06_unless_they_name_another_method": ["Some of these results are doubtful; see the notes after them."], "band_gap_eV": {"HSE06": 2.86, "DD-r²SCAN": 3.99, "HISS": 4.05, "r²SCAN": 1.78}, "level_above_valence_band_eV": {"HSE06": 0.42, "DD-r²SCAN": 1.1, "HISS": 1.11, "r²SCAN": -0.28}, "distance_between_the_minima_u½Å": {"HSE06": 2.63, "DD-r²SCAN": 2.73, "HISS": 2.8, "r²SCAN": 2.69}, "longest_move_of_an_atom_Å": {"HSE06": 0.17, "DD-r²SCAN": 0.19, "HISS": 0.2, "r²SCAN": 0.14}, "part_of_each_relaxation_energy_from_ions_beyond_the_cell_eV": 0.28, "states": [{"charge": 1, "net_spin_μB": 3, "structure_in_HSE06": "One Mg lies on a 6-fold site of Sn, with 6 O at 1.96 to 2.22 Å.", "relaxation_is_a_rough_one_from_an_extended_curve_in": "HSE06 and DD-r²SCAN", "relaxation_energy_eV": {"HSE06": 0.93, "DD-r²SCAN": 1.22, "HISS": 1.34, "r²SCAN": 0.33}, "phonon_energy_meV": {"HSE06": 30, "DD-r²SCAN": 32, "HISS": 33, "r²SCAN": 20}, "Huang_Rhys_factor": {"HSE06": 25.0, "DD-r²SCAN": 33.0, "HISS": 36.0, "r²SCAN": 6.3}}, {"charge": 0, "net_spin_μB": 2, "structure_in_HSE06": "One Mg lies on a 6-fold site of Sn, with 6 O at 2.00 to 2.22 Å.", "relaxation_is_a_rough_one_from_an_extended_curve_in": "r²SCAN", "relaxation_energy_eV": {"HSE06": 1.06, "DD-r²SCAN": 1.25, "HISS": 1.36, "r²SCAN": 0.37}, "phonon_energy_meV": {"HSE06": 35, "DD-r²SCAN": 36, "HISS": 37, "r²SCAN": 16}, "Huang_Rhys_factor": {"HSE06": 26.0, "DD-r²SCAN": 30.0, "HISS": 33.0, "r²SCAN": 9.2}}], "electron_capture": {"reaction": "Mg_Sn(+1) + e⁻ → Mg_Sn(0)", "centre": "attractive", "energy_released_eV": {"HSE06": 2.44, "DD-r²SCAN": 2.89, "HISS": 2.94, "r²SCAN": 2.06}, "barrier_rests_on_an_extended_curve_in": "HSE06, DD-r²SCAN, HISS and r²SCAN", "barrier_on_the_curves_eV": {"HSE06": "0.6 to 1.0, by where the extension begins"}, "Marcus's_barrier_eV": {"HSE06": 0.53, "DD-r²SCAN": 0.56, "HISS": 0.47, "r²SCAN": 2.06}, "emitted_light_eV": {"HSE06": 1.38, "DD-r²SCAN": 1.65, "HISS": 1.58}, "its_width_at_0_K_eV": {"HSE06": 0.46, "DD-r²SCAN": 0.52, "HISS": 0.55}, "doubts_on_the_cross_section": "An attractive centre often captures much faster through its hydrogen-like states.", "direct_multiphonon_cross_section_at_300_K_cm²": {"DD-r²SCAN": 1.6e-22, "HISS": 1.4e-21, "r²SCAN": "under 1e-24"}, "its_range_among_the_hybrids_in_decades": 0.9, "in_HSE06": {"coupling_eV_per_u½Å": 0.0062, "coupling_taken_at": "Mg_Sn(+1)", "Sommerfeld_factor_at_300_K": 7.0}}, "hole_capture": {"reaction": "Mg_Sn(0) + h⁺ → Mg_Sn(+1)", "centre": "neutral", "energy_released_eV": {"HSE06": 0.42, "DD-r²SCAN": 1.1, "HISS": 1.11, "r²SCAN": -0.28}, "barrier_rests_on_an_extended_curve_in": "DD-r²SCAN and r²SCAN", "barrier_on_the_curves_eV": {"HSE06": 0.09, "DD-r²SCAN": 0.0, "HISS": 0.01}, "Marcus's_barrier_eV": {"HSE06": 0.08, "DD-r²SCAN": 0.0, "HISS": 0.01, "r²SCAN": 0.29}, "absorbed_light_that_frees_the_carrier_eV": {"HSE06": 1.48, "DD-r²SCAN": 2.34, "HISS": 2.47}, "direct_multiphonon_cross_section_at_300_K_cm²": {"HSE06": 5.2e-16, "DD-r²SCAN": 1.2e-14, "HISS": 8.8e-15}, "its_range_among_the_hybrids_in_decades": 1.4, "in_HSE06": {"coupling_eV_per_u½Å": 0.03, "coupling_taken_at": "Mg_Sn(+1)", "Sommerfeld_factor_at_300_K": 1.0, "coefficient_at_300_K_cm³_per_s": 5.1e-09, "cross_section_cm²": {"150 K": 2.5e-16, "450 K": 8e-16}, "its_activation_energy_near_300_K_eV": 0.03}}, "agreement_between_methods": {"the_level_lies": {"in the gap's lower half": "HSE06, DD-r²SCAN and HISS", "outside the gap": "r²SCAN"}, "the_lower_barrier_on_the_curves_is": {"the hole's": "DD-r²SCAN, HISS and r²SCAN"}, "the_electron's_capture_is": {"inverted": "HSE06, DD-r²SCAN, HISS and r²SCAN"}, "the_hole's_capture_is": {"not inverted": "HSE06, DD-r²SCAN, HISS and r²SCAN"}, "range_of_λ_among_the_hybrids_as_percent_of_its_mean": 30}, "atoms_in_HSE06": {"orbital_that_takes_the_carrier": "By Löwdin's projections at x = 0.5 and one k-point, which can make like atoms differ, it has 72% on O4 (mostly p), and 3% on the half of the atoms that is furthest from the defect.", "bonds_and_near_distances_that_change_most_Å_from_+1_to_0": ["Sn1–O4 2.196 → 2.030", "Sn2–O4 2.196 → 2.030", "O4–Mg1 2.185 → 2.066", "O1–Mg1 1.957 → 2.068", "O7–Sn1 2.017 → 2.083", "Sn2–O8 2.017 → 2.083"], "columns": "atom | place at x = 0, in Å from the defect's middle | move to x = 1, in Å | moments at x = 0 and 1, in μB | Bader charges likewise", "nearest_atoms": ["Mg1 | 0.00 0.00 0.00 | -0.12 -0.12 0.00 | 0.02 0.01 | 1.76 1.76", "O1 | 1.18 1.56 0.00 | -0.04 -0.04 0.00 | 0.04 0.04 | -1.36 -1.34", "O2 | 0.65 -0.93 1.64 | 0.02 0.01 0.02 | 0.02 0.00 | -1.36 -1.37", "O3 | 0.65 -0.93 -1.64 | 0.02 0.01 -0.02 | 0.02 0.00 | -1.36 -1.37", "O4 | -1.72 -1.35 0.00 | -0.03 -0.05 0.00 | 0.87 0.04 | -0.77 -1.34", "O5 | -1.20 0.98 1.59 | -0.01 -0.01 0.00 | 0.87 0.86 | -0.77 -0.78", "O6 | -1.20 0.98 -1.59 | -0.01 -0.01 0.00 | 0.87 0.86 | -0.77 -0.78", "Sn1 | -2.70 -2.41 1.65 | 0.07 0.08 -0.08 | 0.01 0.00 | 2.62 2.62", "Sn2 | -2.70 -2.41 -1.65 | 0.07 0.08 0.08 | 0.01 0.00 | 2.62 2.62", "O7 | -3.60 -3.28 3.24 | 0.03 0.03 -0.05 | 0.00 0.00 | -1.31 -1.31", "O8 | -3.60 -3.28 -3.24 | 0.03 0.03 0.05 | 0.00 0.00 | -1.31 -1.31"]}, "curves_in_HSE06": {"columns": "x | Q in u½Å | the cell's energy in eV above its own minimum, of Mg_Sn(+1) | of Mg_Sn(0). Brackets mark a point that the curve leaves out, as one charge's electrons are changing their state there or before it, and a dash one that wasn't obtained.", "points": ["-1.91 | -5.03 | 2.584 | –", "-1.38 | -3.63 | 1.389 | –", "-0.89 | -2.35 | 0.592 | (1.963)", "-0.43 | -1.13 | 0.139 | 1.307", "0.00 | 0.00 | 0.000 | 0.782", "0.25 | 0.66 | 0.048 | 0.478", "0.50 | 1.31 | 0.188 | 0.226", "0.75 | 1.97 | 0.391 | 0.059", "1.00 | 2.63 | (0.514) | 0.000", "1.39 | 3.65 | (0.698) | 0.161", "1.74 | 4.58 | (1.152) | 0.622", "2.09 | 5.50 | (1.939) | 1.422", "2.44 | 6.41 | (3.126) | 2.626"]}, "host_crystal": {"primitive_cell_Å": ["0.0000 0.0000 3.2007", "4.7596 0.0000 0.0000", "0.0000 4.7596 0.0000"], "supercell_matrix": [[-2, 2, -1], [2, -1, -2], [-2, -2, 1]], "nearest_image_Å": 12.4, "means_over_directions_in_r²SCAN": {"optical_permittivity": 4.12, "static_permittivity": 11.2, "mean_longitudinal_optical_phonon_meV": 79}, "masses_of_one_band_and_valley_in_HSE06": {"electron": {"density_of_states": 0.23, "harmonic_mean": 0.23}, "hole": {"density_of_states": 1.4, "harmonic_mean": 1.4}}}, "notes_on_the_results": {"notes_with_values_in_HSE06_unless_they_name_another_method": ["The search for starts, in HSE06 or r²SCAN, met a state well under its own lowest Mg_Sn(+1), at this charge or another, in which the host had rearranged further or another defect had formed. That state wasn't taken as a start.", "In the search for starts Mg_Sn(+1) had another spin within 0.1 eV, so its spin is undecided.", "At the other charge's structure Mg_Sn(+1) has a lower electronic state than the one whose values are given: by 0.08 eV in r²SCAN (net spin 1 μB).", "In r²SCAN the search's lowest Mg_Sn(0) had a net spin of 0 μB, but that method's values here are at HSE06's spin.", "In HSE06 the carrier moves to other atoms on the way to the conduction band, and the curves follow it. Its first orbital might give a lower barrier.", "In r²SCAN the level lies outside the gap, so one of the two charges would give up its carrier to a band."]}, "run_times": ["HSE06 relaxation and search for lower electronic states in our DFT code, 3 runs (120 atoms): 23 to 28 s each on one H100.", "HSE06 in our DFT code: both charges' relaxations, the points of both curves, and the searches for lower electronic states (120 atoms): 179 s on one H100.", "HSE06 relaxation of the perfect supercell, and band edges in the primitive cell, in our DFT code (120 atoms): 16 s on one H200.", "HSE06 electron–phonon couplings with the band edges in our DFT code (120 atoms): 129 s on one H100.", "DD-r²SCAN in our DFT code: both charges' relaxations, the points of both curves, and the searches for lower electronic states (120 atoms): 240 s on one H100.", "DD-r²SCAN relaxation of the perfect supercell, and band edges in the primitive cell, in our DFT code (120 atoms): 12 s on one H200.", "HISS in our DFT code: both charges' relaxations, the points of both curves, and the searches for lower electronic states (120 atoms): 226 s on one H100.", "HISS relaxation of the perfect supercell, and band edges in the primitive cell, in our DFT code (120 atoms): 22 s on one H200.", "r²SCAN in our DFT code: both charges' relaxations, the points of both curves, and the searches for lower electronic states (120 atoms): 917 s on 32 vCPUs (AMD EPYC 9755).", "r²SCAN relaxation of the perfect supercell, and band edges in the primitive cell, in our DFT code (120 atoms): 14 s on 32 vCPUs (Intel Xeon)."]}